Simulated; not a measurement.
{"film": "amorphous In–Zn oxide (In:Zn = 1:2)", "defect": "an oxygen vacancy", "method": "Plane-wave PAW DFT in VASP 6.6.1, with the potentials In_d, Ga_d_GW, Zn, O and H, at 450 eV, in a periodic amorphous cell of about 72 metal atoms, made self-consistent at the one k-point (¼, ¼, ¼). Each run begins with a rough one in PBEsol, which in a charged cell gives a BRMIX warning, as it starts from neutral atoms. Every run is a single point at a structure that r²SCAN relaxed in our DFT code, in a cell that a learned potential had quenched. A defect's structure is a minimum from a search about one site. It needn't be the lowest there, nor its charge the stable one. The cell has one defect for about 100 O, and a uniform background cancels any charge. Its O are matched to the perfect film's by the least movement, which also names any vacant site, and a distance from the defect is from the nearest of that site and its H. r²SCAN and LAK are meta-GGAs, and HSE06 is a screened hybrid. A shift is a core electron's binding energy, as XPS sees it, less its element's mean in the perfect cell. An initial-state shift has no hole, and is that of the depth of r²SCAN's 1s level, for the metals too. A shift with the hole comes from the cost in total energy of taking an electron from one atom's O 1s, In 3d, Ga 2p or Zn 2p shell and out of the cell, while the valence electrons relax, without spin, and the atoms and the other core electrons are held. That cost less the 1s level's depth is set against its mean over eight O, or two atoms of that metal, drawn at random from the perfect cell, and the difference is added to the initial-state shift. A defect's cell is aligned with the perfect one on the levels of the half of the atoms that lie furthest from the defect. The atoms described are any hydroxyl's O, the nearest metal to any H on metal and, where electrons are trapped, the nearby metal or pair of metals whose spheres gain most s electrons in r²SCAN. Beside an H, those must also match the metals that hold the electrons in our DFT code. If that leaves no O or no metal, the most changed one is added, which is that within 4 Å whose 1s level the defect moves most, up or down. In, Ga and Zn count as bonded to O within 2.65, 2.35 and 2.5 Å, and to H within 2.45, 2.2 and 2.25, and H to O within 1.3.", "film's_making": "The film is modelled by 7 cubic, periodic and stoichiometric cells of 156 atoms, with no surface and no hydrogen of their own. A learned potential cooled each from a melt, at 10 K/ps from 1,900 to 700 K, at no pressure. 1 more of this film's cells was dropped for beginning to crystallise. r²SCAN relaxed the cells to zero pressure, though a cube keeps a shear stress of about 1 GPa, and aged them: it put a vacancy (neutral, and +2) or a proton at each O, or a hydride beside each metal atom, relaxed, undid that and relaxed again, and kept any form that was over 0.04 eV lower with no O–O or metal–metal bond. A wider search can still find lower ones. A sputtered or ALD film isn't made so, and its structure may differ.", "known_errors": "An initial-state shift can have the wrong sign beside a defect: in our first 450 or so defects, r²SCAN's hole added 0.4 to 1.0 eV at a hydroxyl, and took 0.3 to 1.0 eV from a metal with trapped electrons, 0.2 ± 0.1 from a hydride's metal and 0.1 ± 0.2 from an O beside a vacancy. Beside a charged defect that was alone, with no free carriers, the shifts would be roughly 0.2 eV higher for each positive charge and lower for each negative one, which can be 100% of them, and that isn't added. The few drawn atoms leave the zero of the shifts with a hole unsure by about 0.04 eV, or 8% of a shift of 0.5 eV. In five defects' cells, a cutoff of 600 eV or four k-points moved r²SCAN's shifts by at most 0.01 eV, or 2% of their mean size. Between gases, such shifts were within about 5% of those of PySCF with all electrons, though each metal had only two or three gases. No larger cell was tried, and no second code has repeated a film.", "lab_check": "Against hydroxyls' measured O 1s shifts in eight crystalline hydroxides and oxyhydroxides, r²SCAN's were 14% (0.16 eV) off on average, mostly too small, which passes our bar of 25%. LAK's and HSE06's were 12% off. In amorphous InGaZnO₄, ZnGa₂O₄ and ZnAl₂O₄, seven separations of O 1s from a metal's line, less the same in that metal's own oxide, were 92% (0.23 eV) off in r²SCAN, which misses that bar, though the sources themselves scatter by 0.1 to 0.3 eV. The shifts of metal–metal bonds in GaSe and InSe had the right sign and were 33% too small, but are too few for a test. No shift at a vacancy or a hydride was checked.", "series": "XPS shifts: oxygen vacancies in amorphous In–Zn oxide (In:Zn = 1:2)", "cell": {"name": "cell 4, site 141", "atoms_with_no_defect": "In24 Zn48 O84", "side_Å": 12.48, "film's_density_g/cm³": 6.17}, "charge": "0", "metals_about_the_vacant_site_in_the_perfect_film": "InZn3", "atoms_within_4_Å_of_the_defect_or_described_below,_by_their_numbers_in_this_cell,_xyz_in_Å": "the vacant site: 0.00 0.00 0.00; Zn 45: -0.45 0.04 1.41; Zn 54: 1.38 0.90 -0.11; Zn 25: -1.12 1.29 -0.57; O 89: -1.84 -0.64 -1.46; O 112: 2.51 -0.75 0.09; O 76: -0.40 -2.66 0.48; In 4: -0.61 -2.31 -1.54; O 74: -2.61 0.99 0.81; In 18: 1.57 -2.02 1.44; O 143: 1.73 1.36 -1.97; O 123: 0.23 -1.19 2.85; O 104: -0.64 1.36 2.86; O 94: 1.27 -1.89 -2.37; O 103: 1.88 2.57 1.01; Zn 59: 1.20 -0.13 -3.16; Zn 33: 0.08 2.89 1.80; O 84: -2.02 2.06 -2.05; O 92: -1.19 3.33 0.36; Zn 62: -2.18 -2.68 1.28; In 14: -3.85 -0.37 -0.25; Zn 38: 3.14 -1.81 -1.56; Zn 49: -2.55 0.91 2.88; O 90: -2.64 -1.36 2.65", "about_this_form": ["In r²SCAN this form's highest filled level lies 0.3 to 0.7 eV under the conduction edge. "], "atoms": [{"line": "O 1s of atom 90", "is": "the most changed O within 4 Å", "neighbours_(and_how_many_O_each_metal_has)": "Zn at 1.93 Å (4 O), Zn at 1.96 Å (4 O), In at 2.16 Å (6 O), Zn at 2.28 Å (5 O)", "from_the_defect_Å": 3.98, "in_the_perfect_film": "Zn at 1.96 Å (4 O), Zn at 2.00 Å (4 O), Zn at 2.12 Å (5 O), In at 2.23 Å (6 O)", "moved_from_there_Å": 0.12, "initial-state_shift_in_r²SCAN_eV": -0.15, "of_which_the_change_from_the_perfect_film_eV": -0.32, "shift_with_the_hole_eV": {"r²SCAN": -0.15, "LAK": -0.19, "HSE06": -0.18}}, {"line": "Zn 2p of atom 45", "is": "a metal with a share of the trapped electrons", "neighbours": "O at 1.97, 2.01 and 2.43 Å; nearest metal Zn at 2.43 Å", "from_the_defect_Å": 1.48, "in_the_perfect_film": "O at 1.93, 2.03, 2.07, 2.12 and 2.31 Å; nearest metal Zn at 2.54 Å", "moved_from_there_Å": 0.7, "s_electrons_gained_in_r²SCAN": 0.12, "initial-state_shift_in_r²SCAN_eV": 1.3, "of_which_the_change_from_the_perfect_film_eV": 1.1, "shift_with_the_hole_eV": {"r²SCAN": 0.65, "LAK": 0.63, "HSE06": 0.62}}, {"line": "Zn 2p of atom 54", "is": "a metal with a share of the trapped electrons", "neighbours": "O at 1.95, 2.01 and 2.07 Å; nearest metal Zn at 2.53 Å", "from_the_defect_Å": 1.65, "in_the_perfect_film": "O at 1.95, 1.96, 1.98 and 1.98 Å; nearest metal Zn at 3.06 Å", "moved_from_there_Å": 0.35, "s_electrons_gained_in_r²SCAN": 0.06, "initial-state_shift_in_r²SCAN_eV": 0.72, "of_which_the_change_from_the_perfect_film_eV": 0.9, "shift_with_the_hole_eV": {"r²SCAN": 0.12, "LAK": 0.07, "HSE06": 0.09}}], "other_atoms_within_4_Å": {"columns": "the atom (and its neighbours), its distance from the defect in Å, its initial-state shift in r²SCAN, and the change in that from the perfect film, in eV", "rows": ["Zn 25 (4 O, was 5 O) 1.80 0.50 0.67", "O 89 (In3Zn) 2.44 -0.20 0.21", "O 112 (InZn3) 2.62 0.19 0.09", "O 76 (In2Zn2) 2.73 0.35 0.07", "In 4 (4 O, was 5 O) 2.84 0.30 0.14", "O 74 (In2Zn3) 2.90 -0.01 0.10", "In 18 (5 O) 2.93 0.22 -0.05", "O 143 (InZn3) 2.95 0.17 0.07", "O 123 (In2Zn2) 3.09 0.11 0.17", "O 104 (InZn3) 3.23 -0.15 -0.10", "O 94 (InZn3) 3.29 0.45 0.00", "O 103 (InZn3) 3.34 0.26 -0.17", "Zn 59 (4 O) 3.39 0.04 -0.03", "Zn 33 (4 O) 3.41 -0.14 0.01", "O 84 (InZn2) 3.54 -0.44 -0.08", "O 92 (In2Zn2) 3.56 0.02 -0.16", "Zn 62 (4 O) 3.68 -0.03 -0.07", "In 14 (5 O) 3.88 0.06 0.04", "Zn 38 (4 O) 3.94 0.49 0.04", "Zn 49 (5 O, was 4 O) 3.96 -0.11 -0.31"]}, "initial-state_shifts_in_r²SCAN_of_the_cell's_83_O": {"mean_change_from_the_perfect_film_of_the_12_within_4_Å_eV": -0.01, "greatest_eV": {"here": 0.52, "at_the_same_sites_in_the_perfect_film": 0.56}, "number_over_+0.8_eV": {"here": 0, "at_the_same_sites_in_the_perfect_film": 0}}, "mean_seconds_for_one_hole_on_16_vCPUs,_with_the_last_two_starting_from_r²SCAN's_orbitals": {"the start in PBEsol": 212, "r²SCAN": 390, "LAK": 401, "HSE06": 2141}, "run_times": ["r²SCAN ground state, with core levels and field gradients, in VASP, 2 runs (155 to 156 atoms): 494 to 675 s each on 16 vCPUs (AMD EPYC).", "single points with a core hole in r²SCAN, then LAK, then HSE06, in VASP, 3 runs (155 atoms): 2,728 to 3,375 s each on 16 vCPUs (AMD EPYC).", "LAK ground state, with core levels and field gradients, in VASP (155 atoms): 776 s on 16 vCPUs (AMD EPYC).", "HSE06 ground state, with core levels and field gradients, in VASP (155 atoms): 2,161 s on 16 vCPUs (Intel Xeon)."]}